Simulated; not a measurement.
{"formula": "ErSi2", "space_group": "P6/mmm", "property": "surface energy and work function", "of": {"face": "(1 0 -1 1)", "termination": "Si, with Er at 0.44 Å beneath it as cut"}, "method": {"name": "r²SCAN on a slab", "program": "our DFT code", "known_error": "In our r²SCAN tests, work functions were 0.2 eV too low on average and up to 0.7 (37 faces of 16 crystals), and five elements' mean surface energies within 21% of measurement; compounds' are untested."}, "notes": ["The surface stress is rough: in our test on one face of a metal, it went from 0.8 to 1.9 N/m with the mesh and the thickness.", "The cut breaks 28.2 Er–Si (3.05 Å) and 4.7 Si–Si (2.34 Å) bonds per nm², for the two new faces together.", "The slab is bare and stoichiometric. A learned potential (PET-OMat) chose its cut and starting positions, from which r²SCAN relaxed it. A reconstruction may have been missed, and no other thickness was tried.", "The remaining notes are on the crystal's structure and ground state.", "A real form can lie above another if it is made at high pressure or temperature. DFT can also misrank two forms, as r²SCAN puts rutile above anatase, and hcp Co above bcc.", "Er is calculated as trivalent, with its 4f electrons held in the core, so their moment and levels are left out. Its PAW file is pslibrary's, regenerated with an added f projector that was set by agreement with VASP."], "structure": {"cell": {"a": 4.053, "c": 3.898}, "sites": [["Er", "1a", 0, 0, 0], ["Si", "2d", "1/3", "2/3", 0.5]], "relaxed_in": "r²SCAN", "starting_structure": "a calculated one from the Materials Project", "slab": {"atoms": 18, "thickness_A": 15.7, "surface_cell": {"a": 4.05, "b": 5.62, "gamma": 68.9}}}, "values": {"surface_energy_J_per_m2": 0.62, "work_function_eV": 4.13, "tensile_surface_stress_averaged_over_directions_N_per_m": 2.9, "outer_atoms_move_out_from_slab_middle_A": {"Si": 0.08}}, "ground_state": {"method": "r²SCAN", "program": "our DFT code", "energy_above_hull_meV_per_atom": 110, "magnetic_order_without_4f_moments": "none"}, "notes_on_the_results": {"notes": ["The remaining notes are on the crystal's structure and ground state.", "Another structure of this formula, one from the Materials Project in space group I4_1/amd, lies 14 meV per atom below the crystal."]}, "run_times": {"this_property": ["The learned potential PET-OMat, first guess at the structure, which DFT may not use (3 atoms): 10 s on 4 vCPUs (AMD EPYC).", "The learned potential PET-OMat, screening and relaxations of candidate slabs, 3 runs (at most 112 atoms): from 25 s (1 face) to 1.7 min (12 faces) on 16 vCPUs (AMD EPYC), summing to 2.6 min.", "Our DFT code, r²SCAN relaxation in a fixed cell, 4 runs (cell with vacuum): from 10 s (12 atoms, 81 k-points, 3 steps) to 22 s (24 atoms, 54 k-points, 4 steps) on 16 vCPUs (AMD EPYC), summing to 63 s.", "Our DFT code, r²SCAN single point, 4 runs: from 7 s (6 atoms, 1,904 k-points) to 21 s (24 atoms, 112 k-points, cell with vacuum) on 16 vCPUs (AMD EPYC), summing to 56 s.", "Our DFT code, r²SCAN single point, 4 runs: from 7 s (3 atoms, 3,332 k-points) to 46 s (3 atoms, 4,900 k-points) on 4 vCPUs (AMD EPYC), summing to 1.7 min.", "Together these used 80 vCPU-minutes.", "These runs were for 4 cuts of its faces together."]}}